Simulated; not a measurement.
{"reaction": "SiMe3(NHSiMe3) → SiMe2(NHSiMe3) + Me", "what": "Loss of Me from hexamethyldisilazane (HMDS) as a radical, in the gas", "ligands": {"Me": "methyl", "NHSiMe3": "trimethylsilylamido"}, "about": "Each species is calculated as one uncharged molecule in vacuum, in its lowest form found, whatever its form in a real solid, liquid or vapour. Molecules are chosen to fill series, and some have never been made.", "series": ["Loss of Me from SiMe3Z as a radical, in the gas"], "method": {"program": "The DFT code, in Gaussian basis sets, with all electrons and scalar relativity (X2C).", "structures": "Shapes, conformers and spins were searched with the learned potential OrbMol-v2. The lowest few of each spin were then relaxed in PBE0-D3(BJ), which also gave the harmonic vibrations. That used x2c-TZVPPall on C and H, and the energies' basis on other atoms.", "energies": "Single points on those structures, each with a search for lower electronic states, in x2c-TZVPPall (quadruple zeta from K on) with added diffuse functions, and with no counterpoise correction. Open shells are unrestricted, and so is a singlet where that lowers it. Each species has the spin that is lowest in ωB97M-V, which is the main method. ωB97M(2) is a double hybrid.", "CCSD(T)": "On restricted Hartree–Fock orbitals, in x2c-TZVPPall, plus MP2's change on going to x2c-QZVPPall with added diffuse functions. Hf to Hg instead have cc-pwCVTZ-PP and cc-pwCVQZ-PP, with core potentials. The valence is correlated, with any shells just under it, and the rest is frozen. It isn't extrapolated to a complete basis.", "thermal_terms": "An ideal gas at 1 bar, of rigid rotors with PBE0-D3(BJ)'s unscaled harmonic vibrations. The entropy of modes under about 100 cm⁻¹ is damped by Grimme's formula. Only one conformer counts, so entropies and free energies of floppy molecules are rough. All the methods share these terms, and the spin–orbit shift.", "charges_and_bond_orders": "Intrinsic charges and spin populations come from the DFT code's own form of intrinsic atomic orbitals, and bond orders are Wiberg–Mayer indices in similar orbitals.", "spin_orbit_coupling": "Only degenerate radicals' first-order lowering is counted, from their PBE0 orbitals, or for a free atom from the DFT code's built-in PBE atom."}, "check_against_measurements": "On 36 measured main-group bond enthalpies (nearly all to H, halogens or alkyls, and none of them to Ga or In), ωB97M-V is off by a mean of 10 kJ/mol (3.1%), and passes the marks that were set beforehand. Its changes between like molecules are 18% off, and 40 of the 40 clear ones have the right sign. The other methods' mean errors are PBE0-D3(BJ) 4.7% on 39, r²SCAN-D4 5.4% on 39, ωB97M(2) 3.3%, CCSD(T) 3.3% on 38. Cases that the two ωB97M functionals were probably fitted to don't count for those.", "check_of_the_search": "Of 139 random reactions that were searched again, with 2.5 times the effort and other random starts, 0 of 263 species and 2 of 32 saddles came out over 4 kJ/mol lower. The largest fall in a barrier was 41 kJ/mol (13%). The reaction enthalpies moved by a mean of 0.1 kJ/mol (0.04%). That leaves out 1 whose repeat hadn't ended.", "products_less_reactants": {"enthalpy_at_298_K_kJ_per_mol": {"ωB97M-V": 394.5, "PBE0-D3(BJ)": 371.0, "r²SCAN-D4": 354.1, "ωB97M(2)": 391.6, "CCSD(T)": 383.2}, "agreement": "The 5 values agree on its sign. They span 40 kJ/mol, or 10% of ωB97M-V's.", "its_parts_kJ_per_mol": {"ωB97M-V electronic energy": 409.2, "spin–orbit shift": 0.0, "PBE0-D3(BJ) zero-point energy": -19.7, "heating to 298 K": 5.0}, "PBE0-D3(BJ)_entropy_at_298_K_J_per_mol_K": 170, "ωB97M-V_Gibbs_energy_at_1_bar_kJ_per_mol": {"298 K": 344, "500 K": 309, "700 K": 275}, "D3(BJ)_dispersion's_part_of_PBE0's_value_kJ_per_mol": 9.5}, "the_broken_bond_in_PBE0-D3(BJ)": {"ligand": "Me", "distances_Å": {"Si–C": 1.874}, "bond_order": 0.85, "relaxed_force_constant_N_per_m": 280, "ligand's_intrinsic_charge_e": -0.32, "ligand's_Bader_charge_e": -0.72, "electronic_energy_to_part_the_unrelaxed_fragments_kJ_per_mol": 423, "their_relaxation_afterwards_kJ_per_mol": {"the rest": -1, "the ligand": -36}}, "ceilings_on_the_rate": {"method": "A rough ceiling, as no path was searched: the equilibrium constant, times the rate at which the two products would rejoin if every collision of hard spheres 5 Å across did so, and at most kT/h. A barrier to rejoining, a change of spin or the need to line up makes the real rate lower, perhaps by powers of ten. It's the forward rate alone, in the high-pressure limit, so a small molecule at a reactor's pressure can be far slower, and a surface far faster. The rates aren't checked against measurements, and an error of 10 kJ/mol changes one 8-fold at 300 °C. The methods share their entropies, whose error can be tenfold too, and isn't in the spread.", "200 °C": {"log10_of_the_rate_per_s": {"ωB97M-V": -24.6, "PBE0-D3(BJ)": -22.0, "r²SCAN-D4": -20.2, "ωB97M(2)": -24.3, "CCSD(T)": -23.4}, "spread_across_methods_in_powers_of_ten": 4.5, "in_ωB97M-V": {"set_by": "the products' parting", "ΔH_kJ_per_mol": 395, "log10_of_the_prefactor_of_exp(−ΔH/RT)_per_s": 18.9}}, "300 °C": {"log10_of_the_rate_per_s": {"ωB97M-V": -17.1, "PBE0-D3(BJ)": -14.9, "r²SCAN-D4": -13.4, "ωB97M(2)": -16.8, "CCSD(T)": -16.0}, "spread_across_methods_in_powers_of_ten": 3.7, "in_ωB97M-V": {"set_by": "the products' parting", "ΔH_kJ_per_mol": 394, "log10_of_the_prefactor_of_exp(−ΔH/RT)_per_s": 18.9}}, "400 °C": {"log10_of_the_rate_per_s": {"ωB97M-V": -11.8, "PBE0-D3(BJ)": -9.9, "r²SCAN-D4": -8.6, "ωB97M(2)": -11.5, "CCSD(T)": -10.9}, "spread_across_methods_in_powers_of_ten": 3.1, "in_ωB97M-V": {"set_by": "the products' parting", "ΔH_kJ_per_mol": 394, "log10_of_the_prefactor_of_exp(−ΔH/RT)_per_s": 18.8}}}, "species": [{"species": "SiMe3(NHSiMe3)", "name": "hexamethyldisilazane (HMDS)", "formula": "C6H19NSi2", "spin": "singlet", "starts_relaxed": {"by the learned potential": 32, "by DFT, until clearly higher": 2}, "in_PBE0-D3(BJ)": {"bonds_to_the_centre": [{"ligand": "Me", "count": 3, "distances_Å": {"Si–C": 1.874}, "bond_order": 0.85, "relaxed_force_constant_N_per_m": 280, "ligand's_intrinsic_charge_e": -0.32}, {"ligand": "NHSiMe3", "count": 1, "distances_Å": {"Si–N": 1.733}, "bond_order": 0.86, "relaxed_force_constant_N_per_m": 394, "ligand's_intrinsic_charge_e": -0.37}], "angles_degrees": {"C–Si–C": [108, 109, 110], "C–Si–N": [108, 110, 112]}, "centre's_charge_e": {"intrinsic": 1.3, "Bader": 2.94}, "dipole_moment_D": 0.47, "highest_filled_level_eV": -6.8, "orbital_gap_eV": 6.47, "zero_point_energy_kJ_per_mol": 624.8, "entropy_at_298_K_J_per_mol_K": 520, "strongest_harmonic_infrared_bands_[cm⁻¹,km/mol]": [[857, 183], [867, 127], [947, 331], [1181, 253], [1273, 225]], "atoms_Å": "Si 0.000 0.000 0.000; C 0.710 0.277 -1.712; H 1.127 -0.645 -2.123; H 1.507 1.024 -1.689; H -0.061 0.635 -2.398; C 1.370 -0.615 1.118; H 0.992 -0.833 2.119; H 1.813 -1.529 0.716; H 2.173 0.120 1.216; C -1.372 -1.268 -0.102; H -1.780 -1.488 0.887; H -1.008 -2.204 -0.532; H -2.190 -0.913 -0.734; C 1.619 3.297 0.466; Si 0.067 2.828 1.403; C -1.168 4.233 1.353; C 0.532 2.477 3.183; N -0.678 1.454 0.655; H 1.390 3.550 -0.571; H 2.348 2.483 0.459; H 2.101 4.161 0.929; H -0.763 5.126 1.835; H -2.089 3.967 1.878; H -1.428 4.495 0.325; H -0.349 2.202 3.768; H 0.990 3.351 3.654; H 1.244 1.651 3.247; H -1.682 1.515 0.580"}}, {"species": "SiMe2(NHSiMe3)", "name": "dimethyl(trimethylsilylamido)silicon", "formula": "C5H16NSi2", "spin": "doublet", "⟨S²⟩_in_ωB97M-V": 0.751, "starts_relaxed": {"by the learned potential": 32, "by DFT, until clearly higher": 2}, "in_PBE0-D3(BJ)": {"bonds_to_the_centre": [{"ligand": "Me", "count": 2, "distances_Å": {"Si–C": 1.879}, "bond_order": 0.92, "relaxed_force_constant_N_per_m": 268, "ligand's_intrinsic_charge_e": -0.29}, {"ligand": "NHSiMe3", "count": 1, "distances_Å": {"Si–N": 1.731}, "bond_order": 0.96, "relaxed_force_constant_N_per_m": 395, "ligand's_intrinsic_charge_e": -0.34}], "angles_degrees": {"C–Si–C": [111], "C–Si–N": [109]}, "centre's_charge_e": {"intrinsic": 0.91, "Bader": 2.16}, "centre's_intrinsic_spin_population": 0.78, "dipole_moment_D": 0.93, "highest_filled_level_eV": -4.75, "orbital_gap_eV": 3.49, "zero_point_energy_kJ_per_mol": 526.9, "entropy_at_298_K_J_per_mol_K": 495, "strongest_harmonic_infrared_bands_[cm⁻¹,km/mol]": [[857, 196], [882, 103], [941, 335], [1176, 236], [1273, 105]], "atoms_Å": "Si 0.000 0.000 0.000; C 1.256 0.708 -1.205; H 0.788 0.924 -2.167; H 1.680 1.637 -0.810; H 2.074 0.007 -1.384; C -1.373 1.238 0.331; H -0.962 2.165 0.745; H -2.116 0.851 1.031; H -1.890 1.477 -0.600; C 1.537 -1.446 4.082; Si 0.192 -0.597 3.099; C -0.219 1.052 3.879; C -1.351 -1.656 3.064; N 0.809 -0.372 1.484; H 1.221 -1.603 5.115; H 2.450 -0.846 4.104; H 1.782 -2.423 3.657; H 0.662 1.696 3.915; H -0.584 0.920 4.901; H -0.993 1.576 3.315; H -1.135 -2.642 2.647; H -2.133 -1.203 2.452; H -1.755 -1.792 4.070; H 1.754 -0.709 1.361"}}, {"species": "Me", "name": "methyl radical", "formula": "CH3", "smiles": "[CH3]", "spin": "doublet", "⟨S²⟩_in_ωB97M-V": 0.753}], "run_times": ["search over shapes, conformers and spins, with the learned potential OrbMol-v2, 3 runs (4 to 28 atoms): 14 to 98 s each on 4 vCPUs (AMD EPYC).", "PBE0-D3(BJ) relaxations and vibrations, in the DFT code (28 atoms): 66 s on 16 vCPUs (AMD EPYC).", "single points in four functionals, with PBE0's charges and bond orders, in the DFT code (28 atoms): 66 s on 16 vCPUs (AMD EPYC).", "PBE0-D3(BJ) relaxations and vibrations, in the DFT code (24 atoms): 124 s on 8 vCPUs (AMD EPYC).", "single points in four functionals, with PBE0's charges and bond orders, in the DFT code (24 atoms): 88 s on 8 vCPUs (AMD EPYC).", "PBE0-D3(BJ) relaxations and vibrations, in the DFT code (4 atoms): 14 s on 4 vCPUs (Intel Xeon).", "single points in four functionals, with PBE0's charges and bond orders, in the DFT code (4 atoms): 15 s on 4 vCPUs (AMD EPYC).", "CCSD(T) in a triple-zeta basis, and MP2 in a quadruple-zeta one, in the DFT code, 2 runs (24 to 28 atoms): 27 to 38 s each on one H200.", "CCSD(T) in a triple-zeta basis, and MP2 in a quadruple-zeta one, in the DFT code (4 atoms): 4 s on 4 vCPUs (AMD EPYC).", "PBE0-D3(BJ) single points of the two unrelaxed fragments, in the DFT code (24 atoms): 5 s on 8 vCPUs (AMD EPYC)."]}